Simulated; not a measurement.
{"formula": "MnRu5", "space_group": "Cm", "property": "magnetic ground state among collinear orders", "method": {"name": "r²SCAN", "program": "dft", "known_error": "On metals of V to Ni other than oxides and halides in our tests, it told rightly whether a magnet has a net moment or is an antiferromagnet in 82 of 96, made strong magnets' net moments 14% too large on average, and gave moments to 13 of 22 that have no magnetic order. Its competing phases and elements may have used any of our builds. Put on one zero, their energies agreed within 0.13 meV per atom in nine of ten, but about one magnetic run in fifty ended in another state."}, "notes": ["The moments are spins alone, and a site's is that within a sphere whose radius is about 0.4 of its atom's shortest bond.", "A label such as Ru1 counts that element's sites, in the structure's order.", "Plain r²SCAN's moments in the antiferromagnetic metals that we tested were about right where the measured ones are large, but 1 to 2 μB too high where those are about 2 μB or less. Plain r²SCAN also gives moments, small or large, to many metals that have no magnetic order."], "caution": "Some of these results are doubtful; see the notes after them.", "structure": {"cell": {"a": 9.729, "b": 2.706, "c": 6.323, "beta": 104.06}, "sites": [["Mn", "2a", 0, 0, 0], ["Ru", "2a", 0.0566, 0, 0.6106], ["Ru", "2a", 0.3325, 0, 0.6652], ["Ru", "2a", 0.3862, 0, 0.2794], ["Ru", "2a", 0.6664, 0, 0.3324], ["Ru", "2a", 0.7251, 0, 0.9422]], "relaxed_in": "r²SCAN", "starting_structure": "a calculated one from the Alexandria database"}, "values": {"magnetic_order": "antiferromagnetic", "kind_of_order_is_decided_in_this_method": true, "net_moment_μB_per_formula_unit": 0.0, "site_moments_μB": {"Mn": [3.3, -3.3], "Ru1": [0.2, -0.2], "Ru2": [0.15, -0.15], "Ru3": [0.13, -0.13], "Ru4": [0.13, -0.13], "Ru5": [0.22, -0.22]}, "list_of_orders": [{"order": "the ground state's order (spins opposed in all of the Mn–Mn pairs at 2.72 Å, half at 5.05 Å, all at 6.32 Å and half at 6.34 Å)", "energy_meV_per_magnetic_atom": -105}, {"order": "spins opposed in all of the Mn–Mn pairs at 2.72 Å, half at 5.05 Å, half at 6.32 Å and half at 6.34 Å", "energy_meV_per_magnetic_atom": -78}, {"order": "spins opposed in all of the Mn–Mn pairs at 2.72 Å, half at 5.05 Å, none at 6.32 Å and half at 6.34 Å", "energy_meV_per_magnetic_atom": -68}, {"order": "spins opposed in none of the Mn–Mn pairs at 2.72 Å, all at 5.05 Å, none at 6.32 Å and all at 6.34 Å", "energy_meV_per_magnetic_atom": -50}, {"order": "parallel spins", "energy_meV_per_magnetic_atom": 0}]}, "ground_state": {"method": "r²SCAN", "program": "dft", "energy_above_hull_meV_per_atom": 30}, "notes_on_the_results": {"notes": ["By their coarse meshes of k-points, the list's energies can be several meV off.", "Spins are opposed in all of the Mn–Mn pairs at 2.71 Å. The spins form alternating (1 1 −1) layers, 2.5 Å apart.", "This is the lowest state found from eight collinear starts. The list's distances and energies, per Mn, are from rougher runs with fewer k-points, on the structure relaxed from parallel spins. With the two compared states relaxed and with the full k-points, this state lies 111 meV per Mn below parallel spins. The list leaves out further states, from −48 up.", "In its magnetic order, a distortion shifts atoms by up to 0.01 Å, which is averaged out in the structure that is given."]}}